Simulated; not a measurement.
{"formula": "Dy3Ag4Sn4", "space_group": "Immm", "property": "optical response and colour of a metal", "method": {"name": "r²SCAN", "program": "our DFT code", "known_error": "In our tests on 21 metals, its reflectance near 633 nm missed the measured one by 4 percentage points in the median, but by 19 to 28 in copper, TiN and AuAl₂, and in an earlier test by 38 in VN."}, "notes": ["The spectrum is that of independent particles, without local fields or spin–orbit coupling. The free electrons' damping isn't calculated, but taken as 0.1 eV. The transitions between bands are smeared by 0.1 eV, and their lifetimes, which would smooth peaks and dips, are left out.", "A reflectance is a flat surface's at normal incidence, and the colour is that of its mirror reflection in daylight. They and ε are means over polarisations. The film is free-standing and has that mean ε, and the sunlight is AM1.5G. The sphere is far smaller than the wavelength, and a value for a range is a mean over photon energy.", "r²SCAN puts the filled d bands of Ag too high, so any transitions from them begin too low, in a true metal by some tenths of an eV. The 4f electrons of Dy are held in the core, so every transition from or to them is missing.", "The lowest plasmon is taken as the first energy at which ε₁ rises through zero with an ε₂ under 2, or under 5 if that zero is sharp. The strongest peak of energy loss can lie far higher. Over 8 eV ε₁ often grazes zero, so the plasmon can be many eV wide, and another zero could have counted. Its energy hasn't been tested against measurement.", "The remaining notes are on the crystal's structure and ground state.", "Dy is calculated as trivalent, with its 4f electrons held in the core, so their moment and levels are left out. Its PAW file is pslibrary's, regenerated with an added f projector that was set by agreement with VASP.", "r²SCAN puts grey tin, the reference for Sn, about 0.1 eV per atom too far below white tin, the metal (against the real difference in Mehl et al., arXiv:2010.07168). So a metal's formation energy can be about 0.1 eV too high for each Sn atom, as our fit to measured intermetallics also finds, with a wide scatter. That changes its energy above the hull only where elemental Sn is a competing phase.", "The ground state's values with spin–orbit coupling are our DFT code's without it, plus the changes that VASP finds in r²SCAN, since our DFT code can't add it with our PAW files that hold 4f electrons in the core."], "values": {"unscreened_plasma_energy_of_free_electrons_eV": 3.02, "least_unscreened_plasma_energy_over_polarisations_eV": 2.18, "polarisation_of_plasmon_and_onset": "along a", "lowest_plasmon_eV": 12.76, "interband_onset_eV": null, "reflectance_percent": {"450 nm": 50, "550 nm": 48, "633 nm": 48, "650 nm": 49}, "permittivity_at_633_nm": {"ε1": 7.0, "ε2": 19}, "interband_ε2": {"0.5 eV": 36, "0.75 eV": 21, "1 eV": 15, "1.25 eV": 16, "1.5 eV": 22, "2 eV": 19, "3 eV": 20, "5 eV": 7.2}, "colour_CIELAB": {"L*": 75, "a*": 1, "b*": -2, "C*": 2}, "sunlight_absorbed_by_an_opaque_piece_percent": 49, "daylight_through_a_10_nm_film_percent": 24, "width_of_hyperbolic_range_eV": 0.0, "absorption_of_a_small_sphere_in_water_um2_per_um3": {"400 to 700 nm": 11, "700 to 1350 nm": 5.0}, "mean_interband_ε2_from_800_to_2500_nm": 21}, "structure": {"cell": {"a": 4.55, "b": 7.326, "c": 15.206}, "sites": [["Dy", "2a", 0, 0, 0], ["Dy", "4j", 0.5, 0, 0.3713], ["Ag", "8l", 0, 0.3019, 0.3284], ["Sn", "4h", 0, 0.1955, 0.5], ["Sn", "4i", 0, 0, 0.2144]], "relaxed_in": "r²SCAN", "starting_structure": "a calculated one from the Materials Project"}, "ground_state": {"method": "r²SCAN", "program": "our DFT code", "energy_above_hull_meV_per_atom": 9, "magnetic_order_without_4f_moments": "none"}, "notes_on_the_results": {"notes": ["The free electrons' plasma energy is 3.02 eV (3.7 along a, 3.0 along b and 2.2 along c). The plasmon is given for light polarised along a, where the crystal conducts best. That polarisation's ε₁ first rises through zero at 0.98 eV, but with an ε₂ of 15 that is too damped to count as a plasmon. The lowest zero that is sharp, or has little loss, is the plasmon at 12.76 eV.", "Up to 8 eV, the mean ε₂ of the transitions between bands has a local peak of 23 at 1.6 eV. For light polarised along a, the ε₂ of the transitions between bands is already over 1 at 0.3 eV, the lowest energy that is looked at, so no onset is given. A clear window, in which it stays under 1 just above the plasmon, is looked for only where the plasmon lies under 5 eV.", "At 633 nm, depending on the polarisation, it reflects 45% along a, 50% along b and 49% along c, a contrast of 5 points.", "The absorption of a small sphere of it in water has no strong, clear peak between 0.5 and 5 eV, but rises to 75 μm² per μm³ by 5 eV. The sphere's plasmon needs ε₁ near −3.5 and a small ε₂.", "From 0.32 eV to 0.98 eV, ε₁ is negative for one polarisation and positive for another, and that is the widest of several such stretches. But to count as hyperbolic it has to be larger in size than ε₂ in both, and no such range is 0.05 eV wide. Within that stretch it comes nearest at 0.80 eV, where ε is −9.5 + 18i along a, −4.6 + 21i along b and 11 + 22i along c."]}, "run_times": {"this_property": ["Our DFT code, r²SCAN single point with independent-particle optics (11 atoms, 240 k-points, 87 empty bands): 47 min on 4 vCPUs (AMD EPYC)."]}}